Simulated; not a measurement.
{"formula": "AgCd2AlSe4", "space_group": "I-42m", "property": "surface energy and band edges", "of": {"face": "(1 1 0)", "terminations": ["Se, with 2 Cd at 0.16 Å beneath it as cut", "AgAlSe2, with Se at 1.98 Å beneath it as cut"]}, "method": {"name": "r²SCAN+rVV10 on a slab, with HSE06 for the band edges that are marked so", "program": "dft", "known_error": "In our tests on ten faces, ionisation energies were on average 0.4 eV off in HSE06 and 0.8 in r²SCAN, and up to 1.1 and 1.7 too low (MgO), and seven faces' affinities 0.3 and 0.4 eV off on average, and up to 0.9 and 1.2; the surface energy is untested."}, "notes": ["The cut breaks 4.1 Cd–Se (2.64 Å), 2.0 Ag–Se (2.66 Å) and 2.0 Al–Se (2.39 Å) bonds per nm², for the two new faces together.", "The slab's two sides differ, so its energy and stress are their means, and any pair of numbers is in the order of the terminations.", "The slab is bare and stoichiometric. A learned potential (PET-OMat) chose its cut and starting positions, from which r²SCAN+rVV10 relaxed it, with its middle held. A reconstruction may have been missed.", "The remaining notes are on the crystal's structure and ground state.", "r²SCAN+rVV10 puts Cu's and Ag's filled d levels too high, so such a compound's gap is typically 0.6 to 1.1 eV too narrow, and can close."], "values": {"mean_surface_energy_J_per_m2": 0.52, "ionisation_energy_eV": [6.0, 5.93], "electron_affinity_eV": [4.71, 4.64], "ionisation_energy_hse06_eV": [6.35, 6.28], "electron_affinity_hse06_eV": [4.49, 4.43], "mean_tensile_surface_stress_averaged_over_directions_N_per_m": 0.5, "outer_atoms_move_out_from_slab_middle_A": [{"Se": 0.38}, {"Ag": -0.55, "Se": 0.21, "Al": -0.51}]}, "structure": {"cell": {"a": 6.048, "c": 11.497}, "sites": [["Ag", "2a", 0, 0, 0], ["Cd", "4d", 0, 0.5, 0.25], ["Al", "2b", 0, 0, 0.5], ["Se", "8i", 0.2317, 0.2317, 0.3836]], "relaxed_in": "r²SCAN+rVV10", "starting_structure": "a calculated one, made by putting other elements into a structure from the Materials Project or the Crystallography Open Database and relaxing it with the learned potential PET-OMat", "slab": {"atoms": 40, "thickness_A": 21.4, "surface_cell": {"a": 7.16, "b": 7.16, "gamma": 106.7}}}, "ground_state": {"method": "r²SCAN+rVV10", "program": "dft", "energy_above_hull_meV_per_atom": 0, "magnetic_order": "none"}, "run_times": {"this_property": ["The learned potential PET-OMat, first guess at the structure, which DFT may not use (8 atoms): 9 s on 4 vCPUs (AMD EPYC).", "The learned potential PET-OMat, screening and relaxations of candidate slabs, 3 runs (at most 128 atoms): from 48 s (1 face) to 6.8 min (13 faces) on 16 vCPUs (AMD EPYC), summing to 8.6 min.", "r²SCAN+rVV10 single point, 5 runs (cell with vacuum): from 23 s (40 atoms, 9 k-points) to 77 s (64 atoms, 8 k-points) on 16 vCPUs (AMD EPYC), summing to 3.2 min.", "r²SCAN+rVV10 single point, 8 runs: from 9 s (8 atoms, 54 k-points) to 51 s (24 atoms, 16 k-points, cell with vacuum) on 4 vCPUs (AMD EPYC), summing to 3.9 min.", "r²SCAN+rVV10 relaxation in a fixed cell, 6 runs (cell with vacuum): from 18 s (32 atoms, 9 k-points, 3 steps) to 2.0 min (64 atoms, 6 k-points, 6 steps) on 16 vCPUs (AMD EPYC), summing to 5.0 min.", "r²SCAN+rVV10 single point with band energies, 3 runs (cell with vacuum): from 41 s (32 atoms, 16 k-points, bands at 16 k-points) to 2.5 min (64 atoms, 8 k-points, bands at 14 k-points) on 16 vCPUs (AMD EPYC), summing to 4.0 min.", "r²SCAN+rVV10 single point with band energies, 2 runs (8 atoms, bands at 1 k-point): 8 s (32 k-points) and 11 s (75 k-points) on 4 vCPUs (AMD EPYC).", "HSE06 single point with band energies (8 atoms, 75 k-points, bands at 2 k-points): 35 s on 16 vCPUs (AMD EPYC).", "HSE06 single point, 2 runs (24 atoms, 4 k-points, cell with vacuum): 4.0 to 5.0 min each on 16 vCPUs (AMD EPYC).", "HSE06 single point (48 atoms, 2 k-points, cell with vacuum): 11 min on 32 vCPUs (AMD EPYC).", "Together these used 14 vCPU-hours.", "These runs were for 3 cuts of its faces together."]}}